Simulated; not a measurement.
{"formula": "Ca2ThSi8O20", "space_group": "I422", "property": "point defect", "of": {"defect": "La on Ca's site"}, "method": {"name": "r²SCAN supercell at one k-point, searched from several starting structures in PBEsol, corrected for its size, and set against HSE06's band edges", "program": "VASP 6.6.1, with our DFT code for the band edges and the permittivity, and pydefect 0.10.1 for the correction"}, "notes": ["Charges from +1 to −1 were calculated, in a supercell of 124 atoms whose images lie 10.6 Å apart. There, at one mean-value k-point, away from Γ, VASP relaxed eleven defect structures with PBEsol, and then, with r²SCAN, the best at each charge that the defect held. A relaxation stops, often at its first step in the second functional, once it is predicted to gain under 4 meV more in the first or 8 meV in the second, and that gain is counted. One that runs out of steps may have up to 50 meV left. The size correction (after Kumagai and Oba) uses a static permittivity of 6.1 to 7.1 by axis.", "The remaining notes are on the crystal's structure and ground state.", "The gap in r²SCAN is typically 20 to 30% too narrow, by our tests."], "caution": "Some of these results are doubtful; see the notes after them.", "values": {"host_band_gap_eV": 6.79, "stable_charges": [1, 0], "further_charges_may_be_stable": true, "transition_levels": [{"charges": "+1/0", "above_valence_band_eV": null, "below_conduction_band_eV": null}], "formation_energy_with_fermi_level_at_valence_band_top_eV": {"+1": -4.02, "0": null, "-1": 8.8}, "formation_energy_with_fermi_level_in_mid_gap_eV": -0.62, "growth_for_these_energies": {"favours_the_defect": "most", "chemical_potentials_from_elements_at_0_K_eV": {"La": -3.33, "Ca": -2.81}, "in_equilibrium_with": ["elemental Si", "solid SiO₂ from the Materials Project", "solid ThSiO₄ from the Materials Project", "solid La₂Si₂O₇ from the Materials Project"]}, "unpaired_electrons": {"+1": 0, "0": 1}}, "structure": {"cell": {"a": 7.478, "c": 15.041}, "sites": [["Ca", "4c", 0, 0.5, 0], ["Th", "2a", 0, 0, 0], ["Si", "16k", 0.1674, 0.2479, 0.6474], ["O", "8j", 0.2037, 0.7037, 0.25], ["O", "16k", 0.0485, 0.2463, 0.3733], ["O", "16k", 0.106, 0.2569, 0.9193]], "relaxed_in": "r²SCAN", "starting_structure": "a measured one from the Crystallography Open Database"}, "ground_state": {"method": "r²SCAN", "program": "our DFT code", "energy_above_hull_meV_per_atom": 0, "magnetic_order": "none"}, "notes_on_the_results": {"notes": ["Aligned by the mean electrostatic potential, HSE06's valence-band top lies 0.83 eV below r²SCAN's, and its conduction-band bottom 0.35 eV above r²SCAN's, whose gap is 5.60 eV with the supercell's settings. These values leave out spin–orbit coupling, which hardly changes the ground state's gap. Unless it is said below, a deep level stays put while those edges move, so its depth changes by that edge's shift.", "It isn't known whether the defect can turn negative.", "At a charge of +1, it has 8 O at 2.38 to 2.71 Å, where Ca had 8 O at 2.33 to 2.71 Å. At a charge of 0 the defect has the localised electron. 100% of its orbital is on one La. The La's 8 bonds to O, of 2.38 to 2.71 Å, lengthen by between 0.11 and 0.17 Å.", "The following capture's numbers are only for information, and aren't settled, since the energy of one of its two charges isn't. At a charge of 0 the defect can capture a hole from the valence-band top, which frees 5.16 eV. The atoms then move, by 3.3 amu^½ Å in mass-weighted distance, and give 1.24 eV to phonons, so the emission peaks at 3.91 eV. Of that relaxation, 0.37 eV is the correction for the cell's size, mostly for the ions' polarisation beyond it. The motion and its forces are only those within the cell. By the forces that set off that motion, the phonons' mean energy is 72 meV, and so the Huang–Rhys factor is 17. That makes the band 0.70 eV wide at half its height in the cold, and 0.75 eV at 300 K. The two states' parabolas cross 3.1 eV up, which is the classical barrier to capture without light. Any error in HSE06's gap passes into these energies.", "Where La has a partly filled d or f shell, its levels are less sure, since r²SCAN misplaces such a shell. At a charge of −1 the extra electrons spread widely from each of the search's usual starting structures that settled in PBEsol, whose conduction band lies too low. So four distorted starting structures were relaxed again at a k-point where that band lies 0.77 eV higher. The lowest structure that kept those electrons localised was relaxed in r²SCAN at the usual k-point, and kept them there too.", "At a charge of 0 the electron settles on La, whose empty 4f levels r²SCAN puts too low, so that charge's energy and levels aren't settled.", "These numbers aren't settled, and are only for information. With the Fermi level at the valence-band top, the formation energy came out at 1.14 eV at a charge of 0. A localised carrier's energy is from an orbital of the distorted cell without it, and moves with its band edge from r²SCAN to HSE06. Counted from the valence-band top, the runs put the level (+1/0) at 5.16 eV.", "O₂ is taken as no richer than at 1000 K and 1 bar, and all else is at 0 K. With the Fermi level less than 4.02 eV above the valence-band top its energy is below zero, so it would form until it had pushed the Fermi level back.", "Only the nearest neighbours are listed, so longer bonds may be left out. HSE06 often makes so wide a gap too narrow, by a few tenths of an eV or, in the widest, by over 2 eV, so levels may lie further from one edge or both than is given, and one just inside the true gap may be missed. The edges' error also passes into the formation energies of charged states, and of those with a shallow or localised carrier."], "on_the_method": {"known_error": "Twenty donors' levels were 0.15 eV from measured ones on average, but the seven deeper than 0.1 eV were 0.4 off and the worst 1.4; formation energies were 0.5 eV off for Schottky and Frenkel pairs, nearly all in halides, and a like calculation of neutral oxygen vacancies was 0.8 eV off."}}, "run_times": {"this_property": ["Our DFT code, r²SCAN single point (31 atoms, 3×3×3 k-mesh): 19 s on 4 vCPUs (AMD EPYC).", "Our DFT code, HSE06 single point (31 atoms, 16 k-points): 49 s on 16 vCPUs (AMD EPYC).", "Our DFT code, r²SCAN single point with band energies (31 atoms, 75 k-points, bands at 4 k-points): 32 s on 4 vCPUs (AMD EPYC).", "Our DFT code, r²SCAN DFPT Γ-point phonons, permittivity and Born charges with their ground state (31 atoms, 3×3×3 k-mesh, further k-points of its own for the field's response): 73 s on 16 vCPUs (AMD EPYC).", "pydefect, finite-size charge corrections, 15 runs: 3 to 4 s each on 4 vCPUs (AMD EPYC), summing to 52 s.", "Its runs, timed or not, include those on the perfect crystal, and any on an element, but not those behind its hull of competing phases."]}}